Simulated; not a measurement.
{"formula": "BaCaAu", "space_group": "Pbca", "property": "Mössbauer parameters", "of": {"nucleus": "197Au"}, "method": {"name": "r²SCAN", "program": "dft", "known_error": "Those of linear gold(I) were 11 to 38% too small, and those of square-planar gold(III) up to 1.9 mm/s off, most of all where the measured one is near zero."}, "notes": ["Spin–orbit coupling is left out, which can move the gradients at and beside Au. In our tests it moved some heavy elements' by next to nothing, and Bi's in Bi₂Se₃ by over half.", "Where the asymmetry is near 1, the signs and Vzz's axis say little.", "The line was fitted to shifts from −1.47 to +2.45 mm/s, so one outside that range may be further off."], "structure": {"cell": {"a": 7.481, "b": 14.56, "c": 7.975}, "sites": [["Ba", "8c", 0.1768, 0.1956, 0.0977], ["Ca", "8c", 0.0014, 0.5325, 0.7687], ["Au", "8c", 0.2292, 0.588, 0.4635]], "relaxed_in": "r²SCAN", "starting_structure": "a guess, made by putting other elements into another crystal's structure, and relaxing or resizing it with learned potentials"}, "values": {"sites": {"Au": {"isomer_shift_mm_per_s": null, "quadrupole_splitting_mm_per_s": 0.92, "Vzz_1e21_V_per_m2": 7.78, "asymmetry": 0.84, "Vzz_axis": "towards a neighbouring Ca"}}}, "ground_state": {"method": "r²SCAN", "program": "dft", "energy_above_hull_meV_per_atom": null, "magnetic_order": "none"}, "notes_on_the_results": {"notes": ["The parameters are for atoms at rest. Velocities are for the γ ray of 77.3 keV. The splitting has the sign of eQVzz, for the ground level's tabulated quadrupole moment Q of +547 mb (Stone, IAEA, INDC(NDS)-0833, 2021).", "At Au the isomer shift comes out as +7.29 mm/s.", "By Löwdin's projections in the DFT code, Au's d orbitals hold 9.69 electrons, and dxy + dx²−y² − (dxz + dyz)/2 − dz² is 0.00, with z along the axis of Vzz. These counts move charge from anions to cations, so they compare only between sites with like neighbours, and to about 0.03 electron. A positive imbalance makes Vzz more positive, but uneven p orbitals, which aren't counted, often outweigh it.", "The isomer shift is against a source in Pt, from the density at the nucleus by a straight line that is fitted to the measured shifts of 12 sites. It misses those by nearly a fifth of their range, so the shift isn't given as a value.", "The remaining notes are on the crystal's structure and ground state.", "We don't give the energy above the hull, which is in doubt."]}, "run_times": {"this_property": ["r²SCAN single point with electric field gradients (24 atoms, 216 k-points): 46 s on 16 vCPUs (Intel Xeon).", "r²SCAN single point with electric field gradients on a coarser k-mesh as a check (24 atoms, 120 k-points): 75 s on 4 vCPUs (Intel Xeon).", "r²SCAN single point (24 atoms, 120 k-points): 43 s on 16 vCPUs (AMD EPYC).", "Together these used 29 vCPU-minutes."]}}